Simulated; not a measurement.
{"material": "amorphous SiO₂/largely crystalline HfO₂ with an oxide layer of 75% Sc and 25% Ti", "family": "dipole layers between amorphous silica and largely crystalline hafnia", "design": {"dopant": "Ti", "codopant": "Sc", "share": 75}, "added_cations_1e14_per_cm2": {"Sc": 5.44, "Ti": 1.81}, "method": "Learned potentials made this structure. NEP89 quenched the two films, and PET-MAD relaxed them, and then, with every mass set to 25 u, melted the middle of the stack at 5000 K, held it at 3200 K for 4.5 ps, cooled it to 1400 K in 9 ps and then to 100 K, and relaxed it. r²SCAN at 500 eV (PAW, Γ point, dipole correction) then relaxed it for up to 12 steps, towards 0.12 eV/Å. Atoms tagged 0 stayed where the potentials put them, and those tagged 2 moved as one body. The undoped stacks' and crystalline oxides' values were calculated beforehand in the DFT code, with the same PAW files. A threshold shift is the vacuum step of a blank, which is the same stack with a layer of HfO₂, less this stack's.", "check_against_measurements": "This method missed its check: for six elements, differences between mean shifts were 0.32 V off, where 0.25 was allowed and predicting no change gives 0.44. That supports a large change's direction, and not its size. The other quantities are unchecked. Measured with Sc alone, in other stacks: −0.05 V for a whole film of its oxide, with fixed charge taken out (Adachi et al., ECS Transactions 11(4), 157, 2007). Measured with Ti alone, in other stacks: about +0.25 V for 1 nm of its oxide (Maeng et al., Applied Physics Letters 96, 082905, 2010).", "limits": "There is no silicon channel, gate metal or fixed charge, and the layer was put at the interface by hand. The potentials have no explicit long-range electrostatics. PET-MAD's energies favour large dipoles more than r²SCAN's do, so it probably exaggerates differences between layers. The slab's free faces can set its gap. The melt's height is fixed by an assumed volume for each oxide, which the added thickness mostly repeats.", "note": "This is one small glass. Its step scatters from glass to glass by 0.6 to 1.2 V, depending on the layer, so only the mean of many is a prediction. A state's shares are as the DFT code divides it among the atoms, and another division would give other shares.", "zero_of_the_shifts": "The blank only adds HfO₂ to HfO₂, which should shift nothing, yet its vacuum step lies 0.26 ± 0.05 V from that of the stack with no layer, for an unknown cause. So the zero of these shifts is unsure by about that much, and those from the blank were mostly more negative than the measured ones. This layer's mean shift is negative from the blank and positive from the stack with no layer, so the calculation doesn't show which way it moves a threshold.", "threshold_shift_of_all_cells_V": {"mean": -0.134, "standard_error": 0.06, "cells": 128, "mean_from_the_stack_with_no_layer": 0.131}, "r2SCAN": {"vacuum_step_hafnia_less_silica_eV": -1.804, "slab_gap_eV": 3.713, "highest_filled_state_shares": {"Si": 0.01, "O": 0.95, "Hf": 0.03, "Sc": 0.01, "Ti": 0.0}, "lowest_empty_state_shares": {"Si": 0.01, "O": 0.22, "Hf": 0.01, "Sc": 0.09, "Ti": 0.67}, "threshold_shift_V": 0.537, "largest_force_left_eV_per_angstrom": 0.029, "dopants": {"Sc": {"effective_coordination_number": 4.82, "oxygen_bond_angstrom": 2.079, "share_of_its_oxygens_on_Si": 0.48, "share_of_its_oxygens_on_Hf": 0.44}, "Ti": {"effective_coordination_number": 3.91, "oxygen_bond_angstrom": 1.834, "share_of_its_oxygens_on_Si": 0.38, "share_of_its_oxygens_on_Hf": 0.12}}, "Si_O_Si_bridges": 42, "oxygens_on_one_Si": 12, "O_O_bonds": 0}, "structure_from_the_learned_potentials": {"cell_angstrom": [10.5, 10.5, 29.0], "elements": "Si O Si O O O O O O Si O O Si O O O Si O O O Si O O O Si O O O O O Si O Si Si Si Si Si Si O O O O O Si Si O O O Si O O Si O Si Si O O Si O Si O O O O Si O O O O O Si O O O O Hf O O O O Hf O O Hf O Hf Hf O O O O O Hf O Hf O Hf O Hf Hf Hf O Hf O Hf O Hf O Hf O O Hf O O Hf O Hf O O O O O O Hf Hf Hf Hf O O O O Hf O O O O O O O O O Hf O O Sc O O Sc O Sc Sc O O O O Sc Ti O O Ti Sc O O O O", "tags": "110101100111101110000000111110101111000111001001001010011001101110010001122221121222121211112112111212122211222112112211121112211222222211112212111111111111111111111", "positions_angstrom": [[0.856, 6.857, 14.937], [8.493, 0.679, 12.73], [9.562, 9.841, 6.634], [0.82, 6.264, 10.899], [8.583, 8.67, 6.026], [7.702, 1.77, 15.248], [10.451, 0.741, 11.078], [3.155, 3.699, 8.189], [9.185, 4.072, 5.929], [2.362, 5.938, 11.253], [2.37, 0.477, 9.888], [10.352, 8.553, 12.042], [8.089, 8.236, 9.737], [2.905, 9.26, 7.922], [4.03, 9.007, 10.361], [6.013, 3.11, 10.387], [2.709, 9.462, 9.508], [1.441, 1.63, 7.625], [7.373, 2.01, 6.108], [2.531, 6.176, 7.639], [7.741, 3.559, 6.56], [5.068, 5.57, 7.919], [2.299, 7.861, 5.698], [6.284, 1.317, 8.38], [1.462, 1.43, 10.843], [1.32, 2.799, 9.936], [8.157, 9.744, 10.415], [4.61, 3.152, 12.707], [7.505, 6.777, 13.422], [8.574, 0.166, 7.651], [6.621, 6.725, 12.072], [7.752, 3.458, 8.216], [4.032, 8.405, 11.871], [7.04, 2.457, 9.315], [6.008, 3.605, 11.96], [7.303, 1.537, 13.678], [7.122, 0.737, 7.124], [2.515, 6.272, 6.021], [0.587, 4.054, 7.644], [2.231, 1.536, 12.24], [7.219, 2.966, 12.836], [3.378, 5.654, 10.012], [2.121, 0.061, 5.72], [1.067, 1.28, 6.056], [8.417, 7.389, 14.596], [4.037, 5.784, 5.544], [10.129, 0.573, 5.721], [1.505, 8.535, 9.962], [3.575, 5.255, 8.473], [0.416, 9.106, 7.146], [9.79, 6.386, 14.552], [7.108, 8.424, 6.725], [1.237, 8.372, 14.502], [5.492, 5.781, 6.358], [1.964, 9.177, 6.596], [7.392, 7.201, 10.753], [5.449, 7.795, 12.281], [1.657, 3.068, 8.361], [7.347, 8.009, 8.284], [8.814, 0.594, 11.077], [9.609, 7.744, 9.578], [6.373, 9.893, 6.565], [3.679, 9.528, 12.988], [2.421, 4.674, 12.222], [0.284, 7.798, 10.694], [0.985, 2.749, 5.347], [1.237, 5.369, 5.473], [8.211, 1.828, 10.243], [6.233, 7.219, 6.092], [6.572, 4.59, 6.032], [0.334, 4.105, 6.044], [6.118, 5.211, 11.87], [9.322, 9.107, 17.893], [2.362, 8.158, 21.833], [0.599, 3.224, 23.648], [4.111, 7.044, 22.12], [5.856, 5.638, 21.634], [0.576, 9.532, 19.693], [4.066, 1.536, 19.818], [7.615, 0.418, 23.585], [5.893, 0.137, 19.428], [4.107, 3.228, 23.646], [0.605, 0.416, 23.591], [4.104, 1.793, 22.121], [0.603, 6.775, 19.896], [0.611, 7.041, 22.126], [9.453, 5.398, 19.624], [7.602, 3.227, 23.644], [9.056, 3.953, 18.26], [0.667, 6.794, 16.547], [4.043, 9.57, 19.523], [4.2, 4.267, 19.931], [9.353, 4.377, 23.221], [2.45, 3.611, 18.248], [5.794, 5.511, 19.585], [2.349, 0.381, 21.636], [9.248, 0.152, 19.47], [4.7, 5.373, 14.356], [7.618, 2.533, 17.164], [2.353, 4.376, 23.221], [2.269, 0.114, 19.35], [5.854, 2.909, 21.826], [0.506, 8.02, 18.236], [4.103, 5.668, 23.587], [0.601, 1.791, 22.119], [4.117, 8.476, 23.648], [7.573, 7.994, 18.159], [2.701, 6.302, 17.968], [5.856, 4.378, 23.215], [7.61, 8.477, 23.646], [5.861, 8.161, 21.824], [4.106, 8.012, 18.089], [0.59, 1.535, 19.946], [9.354, 5.637, 21.64], [2.444, 5.236, 19.609], [1.753, 1.243, 17.553], [9.364, 9.629, 23.217], [9.364, 8.159, 21.833], [4.151, 6.828, 19.971], [2.717, 3.13, 14.954], [7.606, 9.378, 19.709], [0.615, 8.474, 23.653], [5.859, 6.611, 17.899], [4.534, 2.985, 18.373], [0.416, 2.808, 18.302], [7.606, 1.793, 22.115], [5.864, 9.626, 23.216], [7.592, 6.58, 19.938], [4.178, 7.859, 16.074], [5.858, 0.384, 21.634], [7.602, 5.67, 23.593], [7.61, 7.044, 22.12], [4.107, 0.418, 23.59], [2.352, 2.905, 21.836], [9.359, 0.384, 21.63], [2.347, 5.633, 21.638], [4.476, 4.33, 16.821], [5.912, 1.496, 17.788], [5.918, 9.157, 17.915], [0.605, 4.251, 19.782], [0.605, 5.666, 23.598], [2.362, 9.627, 23.222], [7.59, 1.394, 19.996], [9.353, 2.911, 21.828], [2.421, 4.823, 16.49], [9.258, 6.569, 18.049], [8.856, 8.905, 14.529], [3.949, 1.117, 13.252], [3.257, 0.48, 15.156], [3.162, 8.974, 14.902], [10.256, 9.803, 13.574], [0.553, 0.791, 14.805], [7.534, 4.342, 16.155], [5.887, 0.808, 13.492], [9.27, 1.475, 17.861], [5.856, 5.594, 15.984], [1.851, 1.543, 15.65], [0.483, 3.893, 16.514], [7.676, 7.054, 16.019], [3.41, 4.362, 13.696], [9.341, 5.225, 16.473], [2.944, 7.228, 12.058], [2.253, 9.019, 17.834], [6.395, 3.844, 18.658], [1.992, 5.747, 14.656]]}, "structure_after_r2SCAN": {"cell_angstrom": [10.5, 10.5, 29.0], "elements": "Si O Si O O O O O O Si O O Si O O O Si O O O Si O O O Si O O O O O Si O Si Si Si Si Si Si O O O O O Si Si O O O Si O O Si O Si Si O O Si O Si O O O O Si O O O O O Si O O O O Hf O O O O Hf O O Hf O Hf Hf O O O O O Hf O Hf O Hf O Hf Hf Hf O Hf O Hf O Hf O Hf O O Hf O O Hf O Hf O O O O O O Hf Hf Hf Hf O O O O Hf O O O O O O O O O Hf O O Sc O O Sc O Sc Sc O O O O Sc Ti O O Ti Sc O O O O", "tags": "110101100111101110000000111110101111000111001001001010011001101110010001122221121222121211112112111212122211222112112211121112211222222211112212111111111111111111111", "positions_angstrom": [[0.774, 6.683, 14.743], [8.52, 0.613, 12.644], [9.562, 9.841, 6.634], [0.833, 6.207, 10.745], [8.583, 8.67, 6.026], [7.675, 1.589, 15.138], [10.493, 0.66, 11.011], [3.155, 3.699, 8.189], [9.185, 4.072, 5.929], [2.344, 5.871, 11.185], [2.454, 0.473, 9.901], [10.256, 8.397, 11.95], [8.108, 8.188, 9.707], [2.905, 9.26, 7.922], [4.024, 8.898, 10.301], [6.015, 3.011, 10.353], [2.715, 9.45, 9.498], [1.441, 1.63, 7.625], [7.373, 2.01, 6.108], [2.531, 6.176, 7.639], [7.741, 3.559, 6.56], [5.068, 5.57, 7.919], [2.299, 7.861, 5.698], [6.284, 1.317, 8.38], [1.483, 1.4, 10.824], [1.317, 2.772, 9.93], [8.182, 9.695, 10.371], [4.587, 3.003, 12.596], [7.41, 6.607, 13.342], [8.574, 0.166, 7.651], [6.588, 6.608, 11.962], [7.752, 3.458, 8.216], [4.005, 8.288, 11.798], [7.073, 2.427, 9.293], [5.992, 3.502, 11.907], [7.306, 1.42, 13.565], [7.122, 0.737, 7.124], [2.515, 6.272, 6.021], [0.587, 4.054, 7.644], [2.224, 1.501, 12.24], [7.203, 2.891, 12.802], [3.434, 5.678, 10.001], [2.121, 0.061, 5.72], [1.067, 1.28, 6.056], [8.342, 7.251, 14.466], [4.037, 5.784, 5.544], [10.129, 0.573, 5.721], [1.478, 8.579, 9.971], [3.575, 5.255, 8.473], [0.416, 9.106, 7.146], [9.703, 6.246, 14.365], [7.108, 8.424, 6.725], [1.165, 8.204, 14.342], [5.492, 5.781, 6.358], [1.964, 9.177, 6.596], [7.438, 7.124, 10.713], [5.418, 7.672, 12.179], [1.657, 3.068, 8.361], [7.347, 8.009, 8.284], [8.858, 0.544, 10.998], [9.616, 7.698, 9.46], [6.373, 9.893, 6.565], [3.647, 9.418, 12.901], [2.36, 4.531, 12.04], [0.271, 7.732, 10.589], [0.985, 2.749, 5.347], [1.237, 5.369, 5.473], [8.268, 1.794, 10.184], [6.233, 7.219, 6.092], [6.572, 4.59, 6.032], [0.334, 4.105, 6.044], [6.07, 5.104, 11.766], [9.235, 8.868, 17.699], [2.258, 7.886, 21.61], [0.495, 2.953, 23.426], [4.006, 6.772, 21.897], [5.752, 5.366, 21.411], [0.496, 9.286, 19.482], [3.952, 1.287, 19.603], [7.511, 0.146, 23.362], [5.795, -0.11, 19.196], [4.003, 2.957, 23.424], [0.501, 0.144, 23.368], [4.0, 1.522, 21.899], [0.512, 6.519, 19.692], [0.506, 6.77, 21.904], [9.362, 5.156, 19.408], [7.498, 2.956, 23.421], [8.951, 3.707, 18.061], [0.596, 6.601, 16.347], [3.949, 9.316, 19.317], [4.098, 4.015, 19.708], [9.249, 4.105, 22.999], [2.354, 3.382, 18.016], [5.686, 5.26, 19.365], [2.245, 0.109, 21.414], [9.164, -0.099, 19.243], [4.577, 5.196, 14.188], [7.523, 2.336, 17.05], [2.248, 4.104, 22.999], [2.185, -0.125, 19.134], [5.75, 2.637, 21.604], [0.423, 7.783, 18.038], [3.999, 5.396, 23.365], [0.496, 1.519, 21.897], [4.013, 8.205, 23.425], [7.483, 7.751, 17.961], [2.592, 6.08, 17.777], [5.752, 4.106, 22.993], [7.506, 8.205, 23.423], [5.757, 7.889, 21.602], [4.01, 7.769, 17.893], [0.499, 1.29, 19.727], [9.25, 5.365, 21.418], [2.342, 4.98, 19.396], [1.686, 1.02, 17.356], [9.26, 9.358, 22.994], [9.26, 7.887, 21.61], [4.052, 6.572, 19.758], [2.664, 2.961, 14.828], [7.511, 9.141, 19.501], [0.511, 8.202, 23.431], [5.767, 6.383, 17.699], [4.421, 2.742, 18.152], [0.322, 2.573, 18.086], [7.502, 1.521, 21.893], [5.759, 9.354, 22.994], [7.496, 6.321, 19.72], [4.09, 7.615, 15.878], [5.754, 0.113, 21.411], [7.498, 5.398, 23.371], [7.506, 6.772, 21.898], [4.003, 0.146, 23.367], [2.248, 2.633, 21.614], [9.255, 0.112, 21.407], [2.243, 5.361, 21.415], [4.4, 4.151, 16.662], [5.798, 1.256, 17.575], [5.826, 8.915, 17.708], [0.509, 4.001, 19.56], [0.5, 5.394, 23.376], [2.258, 9.355, 22.999], [7.493, 1.16, 19.755], [9.249, 2.64, 21.605], [2.321, 4.633, 16.284], [9.188, 6.332, 17.845], [8.75, 8.773, 14.41], [3.971, 0.97, 13.152], [3.269, 0.316, 15.052], [3.074, 8.806, 14.784], [10.184, 9.644, 13.464], [0.539, 0.592, 14.638], [7.422, 4.153, 16.003], [5.908, 0.675, 13.321], [9.199, 1.237, 17.663], [5.763, 5.405, 15.794], [1.834, 1.352, 15.478], [0.384, 3.717, 16.331], [7.61, 6.876, 15.88], [3.32, 4.165, 13.519], [9.238, 5.004, 16.253], [2.892, 7.137, 12.046], [2.168, 8.799, 17.604], [6.301, 3.583, 18.478], [1.877, 5.548, 14.45]]}, "run_times": ["melt and quench of 2 cells with the learned potential PET-MAD, 64 runs (165 atoms): 2,443 to 5,454 s each on 4 vCPUs (AMD EPYC, Intel Xeon).", "r²SCAN relaxation, 128 runs (165 atoms): 82 to 1,142 s each on 16 vCPUs (AMD EPYC, Intel Xeon).", "HSE06 single point, 4 runs (165 atoms): 401 to 666 s each on 16 vCPUs (AMD EPYC)."]}